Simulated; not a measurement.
{"formula": "BaUPO2", "space_group": "Cmcm", "property": "relaxed structure and formation energy", "method": {"name": "r²SCAN", "program": "dft", "known_error": "On compounds of Pa to Cm in our tests, with or without rVV10, it missed over 50 measured formation enthalpies by 0.07 to 0.08 eV per atom and 147 volumes by 2.2% on average. Its competing phases and elements may have used any of our builds. Put on one zero, their energies agreed within 0.13 meV per atom in nine of ten, but about one magnetic run in fifty ended in another state."}, "notes": ["A learned potential took the relaxation's first steps, and DFT finished it. No distortion of lower symmetry was looked for, except any that an order of spins or orbitals brings, so the crystal may be unstable against one.", "The values with spin–orbit coupling rest on a further run, with no atom moved and the spins started along c. All the others leave it out. With Pa to Cm we haven't tested the coupling's effect on the formation energy against measurement, and it can differ much between functionals and between programs.", "The hull is built from a list of measured and predicted phases of these elements, in the same method. Most of those were relaxed by a learned potential and then loosely by DFT, which in a few left the potential's cell as it was.", "In our tests the cohesive energies of Th to Cm missed by up to 1 eV per atom.", "The formation energy is relative to bcc Ba, α-U, black P (measured enthalpies usually start from red P or else from white P, which lies higher) and O₂ molecules.", "Our list of phases has no other structure of this formula, so none was compared.", "A partly filled 5f shell has several states in r²SCAN, and a calculation can end in one that is up to 0.1 eV per atom above the lowest, with another gap and another ranking of the magnetic orders.", "The moments on uranium are the spins alone, without the orbital moment, which opposes the spin and is usually as large or larger. The real moments on uranium, and their order, may be quite different, or they may vanish.", "Uranium has no stable isotope, so this crystal is radioactive.", "Its two gaps alone don't show whether spin–orbit coupling has inverted the bands.", "With spin–orbit coupling a gap in r²SCAN is usually too narrow, unless the bands are inverted, so it needn't be nearer the real one than the gap without.", "r²SCAN can choose the wrong magnetic order, or give one to a crystal that really has none."], "caution": "Some of these results are doubtful; see the notes after them.", "values": {"formation_energy_eV_per_atom": -2.728, "energy_above_hull_meV_per_atom": 0, "cohesive_energy_eV_per_atom": 6.04, "band_gap_eV": 0.4, "gap_is_direct": true, "least_direct_gap_eV": 0.4, "density_g_per_cm3": 6.99, "volume_Å3_per_atom": 20.81, "magnetic_order": "antiferromagnetic", "kind_of_order_is_decided_in_this_method": true, "net_moment_μB_per_formula_unit": 0.0, "formation_energy_with_spin_orbit_eV_per_atom": -2.749, "band_gap_with_spin_orbit_eV": 0.25, "dimensions_of_bonding": 3, "is_polar": false, "nearest_neighbours_Å": {"U–O": 1.92, "Ba–O": 2.79, "U–P": 2.91}, "neighbours": {"Ba": "6 O (4 at 2.79 and 2 at 2.87 Å) and 3 P (1 at 3.40 and 2 at 3.56 Å)", "U": "2 O at 1.92 Å (180° apart) and 4 P at 2.91 Å [UO₂P₄ octahedron, uneven bonds]", "P": "4 U at 2.91 Å and 3 Ba (1 at 3.40 and 2 at 3.56 Å)", "O": "1 U at 1.92 Å and 3 Ba (2 at 2.79 and 1 at 2.87 Å)"}, "shortest_distances_of_other_pairs_Å": {"Ba–U": 3.95}, "lowest_mixture_of_other_formulas": [{"formula": "UO2", "space_group": "Cmce", "share_of_atoms": 0.6, "formation_energy_eV_per_atom": -3.691, "structure_is_from": "our own calculations"}, {"formula": "BaP", "space_group": "P-62m", "share_of_atoms": 0.4, "formation_energy_eV_per_atom": -1.236, "structure_is_by_analogy": true}], "energy_above_that_mixture_meV_per_atom": -19}, "structure": {"cell": {"a": 4.095, "b": 12.618, "c": 8.055}, "sites": [["Ba", "4c", 0, 0.2695, 0.25], ["U", "4a", 0, 0, 0], ["P", "4c", 0, 0.5387, 0.25], ["O", "8f", 0, 0.1487, 0.5517]], "relaxed_in": "r²SCAN", "before_relaxation": {"source": "a guess, made by putting other elements into another crystal's structure, and relaxing or resizing it with learned potentials", "space_group": "Cmcm", "cell": {"a": 4.075, "b": 12.753, "c": 7.978}, "sites": [["Ba", "4c", 0, 0.2691, 0.25], ["U", "4a", 0, 0, 0], ["P", "4c", 0, 0.5385, 0.25], ["O", "8f", 0, 0.1486, 0.5498]]}}, "notes_on_the_results": {"notes": ["Through its 3 P and 6 O, Ba shares faces with 2 Ba and 2 U, edges with 4 Ba and 4 U, and corners with 4 Ba and 4 U. Through its 4 P and 2 O, U shares faces with 2 Ba, edges with 4 Ba and 4 U, and corners with 4 Ba and 4 U (U–P–U 161°).", "The relaxed crystal is itself among the listed phases, one built by analogy with a form of BaUAsO₂.", "Against the structure on which the magnetic orders were first compared, the lowest one's relaxation strains the crystal by up to 1.5% and shifts atoms by up to 0.05 Å.", "Its gap is called direct or indirect in the zone of the magnetic cell, which is twice as large as the crystal's primitive cell and folds its bands. r²SCAN puts the filled 5f levels of uranium too high and the empty ones too low, so the real gap may be much wider than r²SCAN's, as it was by 1.5 to 2 eV in our tests of three dioxides."]}, "run_times": {"relaxation_and_ground_state": ["The learned potential PET-OMat, first guess at the structure, which DFT may not use (10 atoms): 9 s on 4 vCPUs (AMD EPYC).", "r²SCAN single point, 3 runs (10 atoms): from 13 s (240 k-points, light settings) to 28 s (240 k-points, spin-polarised, light settings) on 4 vCPUs (Intel Xeon), summing to 61 s.", "r²SCAN single point, 15 runs (spin-polarised): from 13 s (10 atoms, 432 k-points) to 83 s (20 atoms, 240 k-points) on 16 vCPUs, summing to 8.7 min.", "r²SCAN relaxation, 4 runs (10 atoms, spin-polarised): from 61 s (225 k-points, 7 steps) to 3.2 min (480 k-points, 4 steps) on 16 vCPUs, summing to 9.0 min.", "r²SCAN relaxation (20 atoms, 240 k-points, spin-polarised, 7 steps): 15 min on 32 vCPUs (Intel Xeon).", "r²SCAN relaxation, with its SCF unconverged (20 atoms, 240 k-points, spin-polarised): 3.8 min on 16 vCPUs (Intel Xeon).", "r²SCAN single point with band energies, 3 runs (20 atoms, spin-polarised): from 29 s (30 k-points, bands at 12 k-points) to 2.1 min (240 k-points, bands at 124 k-points) on 16 vCPUs (Intel Xeon), summing to 3.6 min.", "r²SCAN+SOC single point with band energies, 2 runs (20 atoms, 30 k-points): 74 s (bands at 12 k-points) and 84 s (with a search for the band edges over many further k-points) on 16 vCPUs (Intel Xeon).", "Together these used 16 vCPU-hours."]}}